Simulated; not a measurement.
{"formula": "CsMoP2O7", "space_group": "P2_1/c", "property": "refractive index and optical absorption", "method": {"name": "r²SCAN+U by independent particles, moved to HSE06's gap, without excitons, local fields, phonons or spin–orbit coupling", "program": "dft", "known_error": "We have no test on magnets, and in our tests on 54 other crystals with direct gaps over 1.2 eV, it missed the refractive index measured below the gap by 3% on average."}, "notes": ["In a magnet one shift for all transitions is crude, and those within an ion's own shell, which colour many such crystals, are missing.", "The onsets share the error of HSE06's gap. In our one test on a magnet of a 4d or 5d metal HSE06's gap was about 2 eV wider than the measured one, and in 44 magnetic insulators of 3d metals it missed by 0.7 eV on average.", "Coordinates of k are in the reciprocal axes of the conventional cell.", "The remaining notes are on the crystal's structure and ground state.", "The gap in r²SCAN+U may be too narrow, but a U on Mo or W can also open a gap in a crystal that is really a metal.", "r²SCAN+U can choose the wrong magnetic order, or give one to a crystal that really has none."], "caution": "Some of these results are doubtful; see the notes after them.", "values": {"refractive_index_at_long_wavelengths": 1.72, "electronic_permittivity": 2.97, "refractive_index_at_589_nm": 1.75, "refractive_index_at_589_nm_by_polarisation": {"at 31° from a": 1.73, "at 45° from c": 1.75, "along b": 1.75}, "birefringence_at_long_wavelengths": 0.021, "birefringence_at_589_nm": 0.024, "abbe_number": 43, "onset_of_direct_absorption_at_1_per_μm_eV": 4.19, "onset_above_band_gap_eV": 0.08, "onset_of_direct_absorption_at_10_per_μm_eV": 6.12, "direct_absorption_at_589_nm_per_μm": 0, "efficiency_of_an_ideal_solar_cell_0.5_μm_thick_by_direct_absorption_percent": 0.0}, "structure": {"cell": {"a": 7.749, "b": 10.435, "c": 8.549, "beta": 104.76}, "sites": [["Cs", "4e", 0.1955, 0.1923, 0.0483], ["Mo", "4e", 0.2378, 0.6008, 0.2581], ["P", "4e", 0.1293, 0.5977, 0.8284], ["P", "4e", 0.4284, 0.6306, 0.6864], ["O", "4e", 0.0035, 0.0036, 0.7723], ["O", "4e", 0.0853, 0.7324, 0.7598], ["O", "4e", 0.144, 0.5895, 0.0062], ["O", "4e", 0.3217, 0.5594, 0.8022], ["O", "4e", 0.3229, 0.6028, 0.5155], ["O", "4e", 0.3858, 0.0734, 0.767], ["O", "4e", 0.4414, 0.7276, 0.2311]], "relaxed_in": "r²SCAN+U (U = 2.7 eV on Mo)", "starting_structure": "a calculated one from the Materials Project"}, "ground_state": {"method": "r²SCAN+U", "program": "dft", "energy_above_hull_meV_per_atom": 0, "magnetic_order": "antiferromagnetic"}, "notes_on_the_results": {"notes": ["Every transition is moved down by 0.26 eV, which makes the least direct gap 4.12 eV, as in HSE06. That is also its band gap, to within 0.02 eV.", "The transition across r²SCAN+U's least direct gap, at the zone-boundary point k = (0, 0, 0.5), is weak: its Kane energy 2|p|²/m is 0.02 eV, as a mean over polarisations. The first transition at that point whose mean Kane energy is 1 eV or more lies 2.47 eV higher.", "Some polarisation reaches 1 per μm at 4.17 eV, and at 4.33 eV all of them do, a spread of 0.16 eV. The first polarisation lies along b and the last at 28° from c, 90° apart. In between, the strongest absorption falls back to 1.3 per μm, at 4.28 eV.", "Up to 11 eV, the mean ε₂, smoothed by 0.1 eV, has a peak of 0.40 at 4.6 eV.", "HSE06 can hold up moments and open a false gap in a compound of a 4d or 5d metal that is really a metal, as many ruthenates and molybdates are."]}, "run_times": {"this_property": ["HSE06 single point with band energies (44 atoms, 8 k-points, bands at 5 k-points, spin-polarised): 92 s on 32 vCPUs (AMD EPYC).", "PBEsol+U single point (44 atoms, 4 k-points, spin-polarised): 23 s on 4 vCPUs (AMD EPYC).", "HSE06 single point (44 atoms, 8 k-points, spin-polarised): 55 s on 32 vCPUs (AMD EPYC).", "r²SCAN+U single point with independent-particle optics (44 atoms, 72 k-points, 309 bands, k·p interpolation between the k-points, spin-polarised): 7.3 min on 16 vCPUs (AMD EPYC).", "r²SCAN+U single point with independent-particle optics (44 atoms, 72 k-points, 1 k-point for the optics, 98 empty bands, spin-polarised): 3.7 min on 16 vCPUs (AMD EPYC).", "Together these used 4.3 vCPU-hours."]}}